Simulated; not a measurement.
{"formula": "CsMoO(P2O7)", "space_group": "P2_1/c", "property": "effective masses", "method": {"name": "r²SCAN+U without spin–orbit coupling or phonons, as the bare bands' conductivity masses, averaged over each edge's carriers at 300 K", "program": "The DFT code and BoltzTraP2 26.3.1"}, "notes": ["A carrier's mass is the harmonic mean over directions.", "The distance to the next band is the least at one k-point, among the states within 0.1 eV of the edge.", "The moments are held in their order, which a real crystal may have lost at 300 K. Another order, even of nearly the same energy, can halve or double a heavy mass.", "Values are capped at 50 mₑ. A heavier mass is only rough, and the interpolation's noise can make it far too light.", "These masses can depend strongly on the U, and with the same U two codes differed by a quarter in one of our tests. Real carriers in such a crystal may hop as small polarons, which are left out.", "The remaining notes are on the crystal's structure and ground state.", "The gap in r²SCAN+U may be too narrow, but a U on Mo or W can also open a gap in a crystal that is really a metal.", "r²SCAN+U can choose the wrong magnetic order, or give one to a crystal that really has none.", "A U can give moments to a compound with one d electron that really has none, as it does the metal SrVO₃, and VO₂, whose ions really pair."], "caution": "Some of these results are doubtful; see the notes after them.", "structure": {"cell": {"a": 5.16, "b": 11.869, "c": 12.99, "beta": 111.51}, "sites": [["Cs", "4e", 0.2193, 0.1557, 0.4497], ["Mo", "4e", 0.4507, 0.5492, 0.6895], ["P", "4e", 0.0418, 0.6719, 0.8069], ["P", "4e", 0.1388, 0.6006, 0.4165], ["O", "4e", 0.1296, 0.6975, 0.33], ["O", "4e", 0.1483, 0.6046, 0.91], ["O", "4e", 0.161, 0.0684, 0.1014], ["O", "4e", 0.1617, 0.6435, 0.7184], ["O", "4e", 0.279, 0.1783, 0.7486], ["O", "4e", 0.2876, 0.5065, 0.3817], ["O", "4e", 0.2894, 0.6444, 0.5322], ["O", "4e", 0.4453, 0.5278, 0.1944]], "relaxed_in": "r²SCAN+U (U = 2.7 eV on Mo)", "starting_structure": "a measured one from the Crystallography Open Database"}, "values": {"electron_mass_mₑ": "over 50", "electron_masses_by_direction_mₑ": {"along b": "over 50", "at 11° from c": "over 50", "at 11° from the normal to the bc plane": "over 50"}, "electron_density_of_states_mass_mₑ": 27, "effective_density_of_conduction_states_at_300_K_per_cm3": 3.4e+21, "distance_to_the_next_conduction_band_of_its_spin_eV": 0.0, "hole_mass_mₑ": 5.8, "hole_masses_by_direction_mₑ": {"along a": 2.0, "along b": "over 50", "normal to the ab plane": "over 50"}, "hole_density_of_states_mass_mₑ": 11, "effective_density_of_valence_states_at_300_K_per_cm3": 8.9e+20, "distance_to_the_next_valence_band_of_its_spin_eV": 0.0}, "ground_state": {"method": "r²SCAN+U", "program": "dft", "energy_above_hull_meV_per_atom": 0, "magnetic_order": "antiferromagnetic"}, "notes_on_the_results": {"notes": ["Electrons: 430 mₑ along b, 530 at 11° from c and 720 at 11° from the normal to the bc plane, with a harmonic mean of 540. Their density-of-states mass, with all bands and valleys, is 26.5 mₑ. At the edge's own wavevector, the next band of its spin lies 0.01 eV higher. Among the states within 0.1 eV of the edge, that vertical distance falls to zero.", "Holes: 1.98 mₑ along a, 160 along b and 220 normal to the ab plane, with a harmonic mean of 5.80. Their density-of-states mass, with all bands and valleys, is 10.8 mₑ. At the edge's own wavevector, the next band of its spin lies 0.02 eV lower. Among the states within 0.1 eV of the edge, that vertical distance falls to zero.", "The magnetic cell is twice as large as the crystal's primitive cell. That folds the bands, so the next band can be the same one, brought from another wavevector."], "on_the_method": {"known_error": "We have no test on magnets or on bands as narrow as its electrons' and holes', whose masses depend strongly on the functional and the U, and whose real carriers often hop as small polarons."}}, "run_times": {"this_property": ["r²SCAN+U single point with band energies, 8 runs (96 atoms, 36 k-points, spin-polarised): from 60 s (bands at 5 k-points) to 16 min (bands at 160 k-points) on 16 vCPUs (AMD EPYC), summing to 58 min.", "BoltzTraP2, band interpolation and Boltzmann transport (96 atoms, 24 bands, 99 irreducible k-points): 4 s on 4 vCPUs (AMD EPYC).", "Together these used 15 vCPU-hours."]}}